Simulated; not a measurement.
{"formula": "Ti3GeO8", "space_group": "C222", "property": "effective masses", "method": {"name": "r²SCAN without spin–orbit coupling or phonons, as the bare bands' conductivity masses, averaged over each edge's carriers at 300 K", "program": "The DFT code and BoltzTraP2 26.3.1"}, "notes": ["A carrier's mass is the harmonic mean over directions.", "The distance to the next band is the least at one k-point, among the states within 0.1 eV of the edge.", "Coordinates of k are in the reciprocal axes of the conventional cell.", "The remaining notes are on the crystal's structure and ground state.", "The gap in r²SCAN is typically 20 to 30% too narrow, by our tests."], "caution": "Some of these results are doubtful; see the notes after them.", "values": {"electron_mass_mₑ": 1.1, "electron_masses_by_direction_mₑ": {"along c": 0.71, "along a": 0.71, "along b": 21}, "electron_density_of_states_mass_mₑ": 1.8, "effective_density_of_conduction_states_at_300_K_per_cm3": 6.2e+19, "conduction_bottom_at": "Γ", "distance_to_the_next_conduction_band_eV": 0.38, "hole_mass_mₑ": 3.5, "hole_masses_by_direction_mₑ": {"along b": 3.2, "along c": 3.5, "along a": 3.6}, "hole_density_of_states_mass_mₑ": 6.0, "effective_density_of_valence_states_at_300_K_per_cm3": 3.7e+20, "valence_top_at": "near k = (0.13, 1, 0)", "distance_to_the_next_valence_band_eV": 0.12}, "structure": {"cell": {"a": 5.296, "b": 9.565, "c": 5.296}, "sites": [["Ti", "2a", 0, 0, 0], ["Ti", "4k", 0.25, 0.25, 0.7498], ["Ge", "2c", 0.5, 0, 0.5], ["O", "4g", 0, 0.2047, 0], ["O", "4h", 0, 0.301, 0.5], ["O", "8l", 0.2472, 0.4593, 0.7455]], "relaxed_in": "r²SCAN", "starting_structure": "a calculated one from the Alexandria database"}, "ground_state": {"method": "r²SCAN", "program": "dft", "energy_above_hull_meV_per_atom": 30, "magnetic_order": "none"}, "notes_on_the_results": {"on_the_method": {"known_error": "We have no test on bands as narrow as its holes', whose masses depend strongly on the functional, and whose real carriers often hop as small polarons, while in our tests the electrons' masses of 12 semiconductors were 8% off HSE06's."}}, "run_times": {"this_property": ["r²SCAN single point with band energies, 2 runs (12 atoms, 72 k-points): 10 s (bands at 1 k-point) and 28 s (bands at 84 k-points) on 4 vCPUs (Intel Xeon).", "r²SCAN single point with band energies, 4 runs (12 atoms, 72 k-points): from 10 s (bands at 275 k-points) to 16 s (bands at 320 k-points) on 16 vCPUs, summing to 52 s.", "BoltzTraP2, band interpolation and Boltzmann transport (12 atoms, 6 bands, 519 irreducible k-points): 8 s on 4 vCPUs (AMD EPYC).", "Together these used 17 vCPU-minutes."]}}